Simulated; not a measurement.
{"film": "amorphous In–Ga–Zn oxide (In:Ga:Zn = 5:1:6)", "defect": "one H in an oxygen vacancy", "method": "Plane-wave PAW DFT in VASP 6.6.1, with the potentials In_d, Ga_d_GW, Zn, O and H, at 450 eV, in a periodic amorphous cell of about 72 metal atoms, made self-consistent at the one k-point (¼, ¼, ¼). Each run begins with a rough one in PBEsol, which in a charged cell gives a BRMIX warning, as it starts from neutral atoms. Every run is a single point at a structure that r²SCAN relaxed in our DFT code, in a cell that a learned potential had quenched. A defect's structure is a minimum from a search about one site. It needn't be the lowest there, nor its charge the stable one. The cell has one defect for about 100 O, and a uniform background cancels any charge. Its O are matched to the perfect film's by the least movement, which also names any vacant site, and a distance from the defect is from the nearest of that site and its H. r²SCAN and LAK are meta-GGAs, and HSE06 is a screened hybrid. A quadrupole coupling, as NMR sees it, is C_Q = eQV_zz/h, where V_zz is the largest principal value in size of the electric field gradient at the nucleus, with the atoms at rest and no spin. η is that tensor's asymmetry, from 0 to 1, and near 1 the sign of C_Q means little. Q is 2.85783 for ²H, −25.58 for ¹⁷O, 772 for ¹¹⁵In, 107 for ⁷¹Ga and 122 for ⁶⁷Zn, in mb (Pyykkö, Mol. Phys. 116, 1328, 2018), the last good to 8%. The cores are frozen, so their polarisation is left out. The atoms described are any H, any hydroxyl's O, the nearest metal to any H on metal and, where electrons are trapped, the nearby metal or pair of metals whose spheres gain most s electrons in r²SCAN. Beside an H, those must also match the metals that hold the electrons in our DFT code. If that leaves no O or no metal, the most changed one is added, which is that within 4 Å whose 1s level the defect moves most, up or down. In, Ga and Zn count as bonded to O within 2.65, 2.35 and 2.5 Å, and to H within 2.45, 2.2 and 2.25, and H to O within 1.3.", "film's_making": "The film is modelled by 7 cubic, periodic and stoichiometric cells of 162 atoms, with no surface and no hydrogen of their own. A learned potential cooled each from a melt, at 10 K/ps from 1,900 to 700 K, at no pressure. 1 more of this film's cells was dropped for beginning to crystallise. r²SCAN relaxed the cells to zero pressure, though a cube keeps a shear stress of about 1 GPa, and aged them: it put a vacancy (neutral, and +2) or a proton at each O, or a hydride beside each metal atom, relaxed, undid that and relaxed again, and kept any form that was over 0.04 eV lower with no O–O or metal–metal bond. A wider search can still find lower ones. A sputtered or ALD film isn't made so, and its structure may differ.", "known_errors": "Against PySCF's r²SCAN with all electrons in 11 small molecules, the gradients at In, Ga and Zn were on average 10 to 12% too small with the usual potentials, and 2 to 4% with semicore ones, which free the next s and p shells. With either they were about 4% too small at O, and 3% too large at H. In four cells of amorphous InGaZnO₄, semicore potentials raised In's by 10%, Ga's by 9% and Zn's by 4%. No value here is corrected for that. In five defects' cells with the usual potentials, a cutoff of 600 eV or four k-points moved an element's in r²SCAN by under 1% on average. No larger cell was tried, and no second code has repeated a film.", "lab_check": "Against seven measured couplings of Zn, Ga and O in crystalline oxides and hydroxides, r²SCAN's median miss was 20%, which misses our bar of 15%, LAK's 20% and HSE06's 18%. r²SCAN's were 20 to 26% too small at three Ga, 43% at the one Zn, and up to 17% too large at three O. With semicore potentials, which we tried afterwards, its median miss was 18%. We found none at In or H, or in a film.", "series": "Quadrupole couplings: single H atoms in oxygen vacancies in amorphous In–Ga–Zn oxide (In:Ga:Zn = 5:1:6)", "cell": {"name": "cell 4, site 115", "atoms_with_no_defect": "In30 Ga6 Zn36 O90", "side_Å": 12.75, "film's_density_g/cm³": 6.14}, "charge": "+1", "hydrogen_is": "H on metal", "metals_about_the_vacant_site_in_the_perfect_film": "InGaZn2", "atoms_within_4_Å_of_the_defect_or_described_below,_by_their_numbers_in_this_cell,_xyz_in_Å": "the vacant site: -0.06 -0.10 0.28; H 161: 0.00 0.00 0.00; Ga 32: 1.64 0.49 0.64; In 0: -0.60 -0.54 -1.69; Zn 65: -1.35 1.31 0.76; O 79: 0.52 2.03 1.18; O 123: 2.13 -1.31 0.79; O 141: -2.35 -0.16 1.64; Zn 55: 0.83 -2.70 0.32; O 72: -0.67 -2.59 -0.91; O 98: 2.42 1.21 -0.83; Zn 67: -1.13 -1.14 2.85; O 91: -0.59 -2.66 1.83; O 111: -0.36 1.36 -2.74; O 151: -2.64 -0.52 -1.54; O 148: -2.08 2.35 -0.79; O 157: 0.35 -0.09 3.55; O 135: 0.78 -1.35 -3.01; Zn 53: 1.59 1.69 -2.59; O 101: 2.72 0.88 2.19; Zn 66: -3.53 -0.95 0.14; In 12: 1.05 1.82 3.28; O 84: -2.10 2.59 2.19; Zn 47: -0.80 3.24 -2.06; In 19: 1.27 3.74 0.09", "nuclei": [{"nucleus": "²H of atom 161", "is": "an H on metal", "neighbours_(and_how_many_O_each_metal_has)": "Ga at 1.83 Å (4 O), In at 1.87 Å (4 O), Zn at 2.03 Å (4 O); nearest O at 2.40 and 2.62 Å", "C_Q_MHz": {"r²SCAN": 0.05, "LAK": 0.052, "HSE06": 0.052}, "η": {"r²SCAN": 0.53, "LAK": 0.53, "HSE06": 0.55}}, {"nucleus": "¹⁷O of atom 79", "is": "the most changed O within 4 Å", "neighbours_(and_how_many_O_each_metal_has)": "Ga at 1.98 Å (4 O), Zn at 2.05 Å (4 O), In at 2.16 Å (5 O), In at 2.18 Å (5 O)", "from_the_defect_Å": 2.38, "in_the_perfect_film": "In at 2.08 Å (5 O), Ga at 2.09 Å (5 O), In at 2.12 Å (5 O), Zn at 2.14 Å (5 O)", "moved_from_there_Å": 0.19, "in_the_perfect_film_in_r²SCAN": {"C_Q_MHz": -2.61, "η": 0.46}, "C_Q_MHz": {"r²SCAN": -1.67, "LAK": -1.59, "HSE06": -1.78}, "η": {"r²SCAN": 0.63, "LAK": 0.67, "HSE06": 0.66}}, {"nucleus": "⁷¹Ga of atom 32", "is": "the nearest metal to an H on metal", "neighbours": "O at 1.81, 1.87, 1.93 and 1.98 Å; H at 1.83 Å; nearest metal In at 3.01 Å", "from_the_defect_Å": 1.83, "in_the_perfect_film": "O at 1.81, 1.85, 1.93, 1.95 and 2.09 Å; nearest metal In at 3.02 Å", "moved_from_there_Å": 0.03, "in_the_perfect_film_in_r²SCAN": {"C_Q_MHz": 10.3, "η": 0.63}, "C_Q_MHz": {"r²SCAN": 15.5, "LAK": 15.4, "HSE06": 16.3}, "η": {"r²SCAN": 0.76, "LAK": 0.77, "HSE06": 0.75}}], "other_atoms_within_4_Å": {"columns": "the atom (and its neighbours), its distance from the defect in Å, C_Q in MHz in the perfect film in r²SCAN, the same here in r²SCAN, LAK and HSE06, and η here in r²SCAN", "rows": ["In 0 (4 O and 1 H, was 5 O) 1.87 -141 -172 -172 -182 0.86", "Zn 65 (4 O and 1 H, was 5 O) 1.96 -12.4 -12.5 -12.8 -13.0 0.68", "O 123 (In2GaZn) 2.56 0.87 -1.96 -1.82 -2.07 0.77", "O 141 (Zn4) 2.66 -1.99 -2.08 -1.99 -2.14 0.72", "Zn 55 (4 O) 2.76 25.8 25.5 26.0 25.6 0.64", "O 72 (In2Zn2) 2.82 2.42 2.54 2.31 2.72 0.52", "O 98 (InGaZn) 2.83 5.26 4.88 4.55 5.11 0.05", "Zn 67 (4 O) 2.97 28.8 22.0 22.5 22.5 0.50", "O 91 (InZn3) 3.04 1.90 1.51 1.41 1.60 0.28", "O 111 (InZn3) 3.08 3.95 4.02 3.78 4.16 0.59", "O 151 (In2Zn) 3.10 4.40 4.72 4.42 4.97 0.27", "O 148 (InZn3) 3.24 2.90 2.71 2.64 2.79 0.77", "O 157 (In2Zn) 3.29 4.95 4.43 4.10 4.68 0.54", "O 135 (In2Zn) 3.40 5.18 5.05 4.75 5.27 0.69", "Zn 53 (4 O) 3.48 21.2 21.2 21.5 21.4 0.85", "O 101 (In3Ga) 3.51 -2.19 -1.98 -1.91 -2.02 0.76", "Zn 66 (4 O) 3.57 10.3 8.4 8.5 8.4 0.58", "In 12 (5 O) 3.72 229 278 274 293 0.52", "O 84 (GaZn3) 3.88 4.07 4.09 3.88 4.22 0.51", "Zn 47 (5 O) 3.92 24.3 21.7 22.1 21.9 0.76", "In 19 (5 O) 3.95 116 188 186 197 0.55"]}, "run_times": ["r²SCAN ground state, with core levels and field gradients, in VASP, 2 runs (162 atoms): 558 to 753 s each on 16 vCPUs (AMD EPYC).", "LAK ground state, with core levels and field gradients, in VASP (162 atoms): 950 s on 16 vCPUs (AMD EPYC).", "HSE06 ground state, with core levels and field gradients, in VASP (162 atoms): 2,889 s on 16 vCPUs (AMD EPYC)."]}